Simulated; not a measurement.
{"kind": "the pinning of a ferroelectric domain wall by a point defect", "material": "PbTiO₃", "phase": "the tetragonal perovskite (P4mm), whose non-polar parent is cubic", "condition": "a bulk crystal with a and b held at SrTiO₃'s measured lattice constant (doi:10.1007/s002690000103) and c relaxed, as in an epitaxial film", "wall": "180° wall on (100)", "defect": "Mn in place of Ti paired with a vacancy of O, neutral", "site": "at (0.5, 0.5, 0.5) and (0.5, 0.5, 0) of the non-polar parent's cell", "method": "Plane-wave PAW DFT at 0 K, with no applied field and no zero-point energy, in our DFT code, whose builds are named with the runs below. The main method is r²SCAN+rVV10, on whose forces the structures were relaxed. The periodic cell has 180 sites and two walls, and is 35 Å long. Its vectors are held at the clean cell's, midway through a step. The defect repeats every 7.8 Å along the wall, one to 65 Å², and every energy is for that area. One wall was put at 4 places, 3.9 Å apart. At each, the defect began on its own site, wherever the switching had carried that, and its diffusion wasn't searched. Deep in a domain the defect lies 9.8 Å or more from either wall. Each time DFT relaxed it, the learned potential PET-MAD then relaxed 11 shaken copies, and DFT tried the lowest other forms that it found, and those from the wall's other places, if any. The ion had lost part of its moment in at least one of the relaxed structures, so each was also relaxed with the cell held in another spin state and then let go, and the lower was kept. A wall's stated distance leaves out any slide or lean of under a fifth of a step. At its lowest place, the host's moves and any empty site count from a clean cell whose wall lies only about there, which can shift them by 0.1 Å or more. A climbing elastic band joins each place to the next. It began on the clean wall's path, and on another too where PET-MAD found a lower one from other orders of the moving rows. The wall was held flat, so that all the rows of atoms in one plane reverse together, and PET-MAD proposed the band's steps. A wall that moves row by row meets lower barriers. The values in r²SCAN, PBEsol, LDA and HSE06 are single points on the main method's structures, which tend to agree better than separate relaxations would. In one test such points' barriers in the LDA and HSE06 changed by 15 mJ/m² with the cell's length, or about a fifth of a typical 180° wall's. Our DFT code's energies are on a shifted 3×3×1 k-mesh, where the relaxations and the images of the bands had 2×2×1, at a cutoff of 540 eV (510 in HSE06). Its search for lower electronic states was on for each of those points, and the defect's were spin-polarised.", "numerical_checks": "For 55 cases in AlN, GaN and ZnO, a cell of 1.5 or 2 times the area, with longer columns, changed 54 bindings by 0.012 eV on average (7% of their mean size, and 0.15 eV at most, though some under 0.04 eV rose by half or more), and one by 0.22 eV, or 46% (GaN's N vacancy with a charge of +3, which took another form in the wider cell). But the barrier through the defect, less the clean wall's, fell in 46 of the 47 that have one, on average by about 100% of its mean size, and in nine enough to change its sign. For three defects in PbTiO₃, at 2.25 times the area, those two changes were 27% and 87%. For six at HfO₂'s Pbca wall, at twice the area, they were 7% and 104%, and for a charged vacancy the second changed sign. At another of HfO₂'s (010) walls three bindings fell by 8 to 38%, most for a charged vacancy that had held the wall partway through a step. So barriers, and such bindings, hold only for the cell that is named. Other walls of fluorites, and the niobates, hadn't been compared so. In 16 cases VASP's bindings on the same structures differed by 4% on average. Three times as many shaken copies changed none of 15 defects in AlN, HfO₂ and PbTiO₃ by over 1 meV, but shakes can miss a lower form altogether. Only fluorites can have had such starts, and the method says if they did. ", "series": ["The 180° wall on (100), in PbTiO₃, a bulk crystal with a and b held at SrTiO₃'s measured lattice constant (doi:10.1007/s002690000103) and c relaxed, as in an epitaxial film, with a defect at (0.5, 0.5, 0.5) and (0.5, 0.5, 0) of the non-polar parent's cell, in a supercell of 180 sites, changing the defect"], "lab_check": "No measured barrier or binding energy was found, nor any directly measured wall energy, so those are unchecked. The check on walls' widths was missed. In the main method PbTiO₃'s 90° wall has a width 2ξ of 3.5 Å, against 10 to 15 Å imaged at room temperature (65 to 77% less), and its energy of 70 mJ/m² is 40% above an estimate from those images (both as quoted in arXiv:cond-mat/0109257). Its 180° wall on SrTiO₃'s lattice goes from −90% to +90% in 1.4 cells, against 2 to 3 (arXiv:2209.01912). BaTiO₃'s 90° wall couldn't be compared, since its unstrained tetragonal phase is unstable at 0 K. PbTiO₃'s c/a is 1.086 in the main method and 1.167 in plain r²SCAN, against 1.064 at room temperature (2 and 10% more; doi:10.1107/S2052520616005114). Fe paired with an oxygen vacancy pins walls more than Nb does, as the hardening of PZT suggests (PMC5458888).", "doubts": ["Some of these results are doubtful; see the notes after them."], "frame": "The wall lies in the xy plane, with the domain A above it and B below, and a step moves it upwards, so that B grows. From the non-polar parent, A's cations are shifted against its anions towards +x, and B's towards −x, and at a 90° wall both towards +z as well. A row is a line of atoms along x.", "meanings": "The binding energy is how far the lowest of the wall's places lies below the defect deep in the domain that it prefers. It's about zero or negative for a defect that repels the wall. The highest climb is the largest rise from any place to a later one as the wall passes, where steps beyond those calculated are taken to have the clean barrier.", "binding_energy_eV": {"r²SCAN+rVV10": 0.043, "r²SCAN": 0.051, "PBEsol": 0.084, "LDA": 0.122, "HSE06": 0.063}, "energy_deep_in_B_less_that_deep_in_A_eV": {"r²SCAN+rVV10": -0.289, "r²SCAN": -0.287, "PBEsol": -0.214, "LDA": -0.21, "HSE06": -0.31}, "clean_wall's_barrier_eV": {"r²SCAN+rVV10": 0.335, "r²SCAN": 0.348, "PBEsol": 0.336, "LDA": 0.379, "HSE06": 0.417}, "highest_climb_to_pass_the_defect_upwards_and_downwards_eV": {"r²SCAN+rVV10": [0.413, 0.666], "r²SCAN": [0.435, 0.686], "PBEsol": [0.437, 0.634], "LDA": [0.512, 0.711], "HSE06": [0.525, 0.79]}, "agreement": "The methods agree on the sign of the defect's binding energy to the wall, and span 65% of the largest value. The methods agree on the sign of the highest climb to pass the defect, in the harder direction, less the clean wall's barrier, and span 20% of the largest value.", "as_the_wall_passes": {"states": ["defect deep in A", "wall 5.9 Å below the pair's middle", "top of band 1", "wall 0.8 Å below the pair's middle", "top of band 2", "wall 0.8 Å above the pair's middle", "top of band 3", "wall 5.9 Å above the pair's middle", "defect deep in B"], "energies_eV": {"r²SCAN+rVV10": [0.0, 0.004, 0.273, -0.332, -0.141, -0.313, 0.082, -0.285, -0.289], "r²SCAN": [0.0, 0.004, 0.286, -0.338, -0.136, -0.317, 0.097, -0.283, -0.287], "PBEsol": [0.0, 0.002, 0.275, -0.298, -0.113, -0.277, 0.138, -0.211, -0.214], "LDA": [0.0, 0.0, 0.325, -0.332, -0.113, -0.309, 0.18, -0.21, -0.21], "HSE06": [0.0, 0.003, 0.357, -0.373, -0.103, -0.351, 0.151, -0.309, -0.31]}}, "in_r²SCAN+rVV10": {"clean_wall_energy_mJ_per_m2": 177, "single_domain": {"lattice_Å": {"a": 3.905, "c": 4.133}, "tensile_stress_GPa": {"a": 1.4, "c": 0.0}, "change_of_polarisation_as_the_wall_passes_by_Berry_phases_µC_per_cm2": 180.6}, "deep_in_A": {"Mn in place of Ti": {"distances_to_the_nearest_counter_ions_Å": [1.97, 2.06, 2.06, 2.08, 2.08, 4.25], "Bader_charge": 1.54, "moment_µB": 4.32}, "a vacancy of O": {"distances_of_the_nearest_counter_ions_from_the_empty_site_Å": [2.19, 2.35, 2.84, 2.84, 2.84, 2.84]}, "from_the_first_part_to_the_second_Å": [-2.35, 0.0, 0.0], "furthest_move_of_a_host_atom": "Ti, by 0.42 Å"}, "deep_in_B": {"Mn in place of Ti": {"distances_to_the_nearest_counter_ions_Å": [2.03, 2.03, 2.06, 2.06, 2.13, 4.37], "Bader_charge": 1.5, "moment_µB": 4.36}, "a vacancy of O": {"distances_of_the_nearest_counter_ions_from_the_empty_site_Å": [1.96, 2.44, 2.86, 2.87, 2.87, 2.87]}, "from_the_first_part_to_the_second_Å": [-1.96, 0.0, 0.0], "furthest_move_of_a_host_atom": "O, by 0.11 Å"}, "at_the_lowest_of_the_wall's_places": {"Mn in place of Ti": {"distances_to_the_nearest_counter_ions_Å": [2.03, 2.04, 2.04, 2.07, 2.08, 4.28], "Bader_charge": 1.52, "moment_µB": 4.32}, "a vacancy of O": {"distances_of_the_nearest_counter_ions_from_the_empty_site_Å": [2.23, 2.26, 2.79, 2.81, 2.84, 2.86]}, "from_the_first_part_to_the_second_Å": [-2.26, -0.03, -0.02], "furthest_move_of_a_host_atom": "Ti, by 0.39 Å"}}, "from_the_last_filled_level_to_the_first_empty_one_on_the_k-mesh_deep_in_A_deep_in_B_and_at_the_lowest_place_eV": {"r²SCAN+rVV10": [0.78, 0.64, 0.61], "HSE06": [2.19, 2.09, 2.01], "with_the_walls_and_no_defect": {"r²SCAN+rVV10": 2.45, "HSE06": 3.34}}, "structure_in_r²SCAN+rVV10": {"about": "The atoms within 3.9 Å of the first-named part of the defect at the lowest of the wall's places, in Å from it.", "atoms": ["Mn 0.000 0.000 0.000", "O 2.029 0.000 -0.089", "O -0.281 2.019 -0.011", "O -0.280 -2.020 -0.011", "O -0.344 0.000 2.036", "O 0.023 -0.001 -2.081", "Pb 1.630 -1.953 -2.044", "Pb 1.630 1.953 -2.044", "Pb -1.803 -2.003 1.939", "Pb -1.803 2.003 1.939", "Pb 2.271 -2.019 2.023", "Pb 2.271 2.019 2.023", "Pb -2.425 -2.009 -1.985", "Pb -2.424 2.009 -1.985", "Ti 3.780 0.000 -0.027", "Ti 0.055 0.000 3.875"]}, "notes_on_the_results": {"doubts": ["In PBEsol the filled and empty levels of one structure lie only 0.02 eV apart, so its charges may not be where they are named.", "In LDA the filled and empty levels of one structure lie only 0.01 eV apart, so its charges may not be where they are named.", "Deep in A the defect shifted 1 of the rows beside it by over a third of a reversal.", "From 1 of its places all or part of the flat wall leant or moved, as it relaxed or in the search for lower forms."]}, "run_times": ["r²SCAN+rVV10 relaxation of the unit cell in our DFT code, with starts or steps proposed by the learned potential PET-MAD, and its Berry phases, 2 runs (5 atoms): 31 to 37 s each on 8 vCPUs (AMD EPYC).", "r²SCAN+rVV10 relaxations and elastic bands of a clean wall in our DFT code, with starts or steps proposed by the learned potential PET-MAD (45 atoms): 1,074 s on 8 vCPUs (AMD EPYC).", "r²SCAN+rVV10 single points in our DFT code, with a search for lower electronic states (45 atoms): 263 s on 8 vCPUs (AMD EPYC).", "r²SCAN+rVV10 relaxations and elastic bands of the clean wall in the defect's cell, in our DFT code, with starts or steps proposed by the learned potential PET-MAD (180 atoms): 1,722 s on 60 vCPUs (Intel Xeon).", "r²SCAN+rVV10 relaxations of the defect with the wall at one place, in our DFT code, with starts or steps proposed by the learned potential PET-MAD, 6 runs (179 atoms): 252 to 760 s each on 32 vCPUs (AMD EPYC, Intel Xeon).", "r²SCAN+rVV10 relaxations of the defect in our DFT code, held in another spin state and then let go, 6 runs (179 atoms): 267 to 763 s each on 32 vCPUs (AMD EPYC, Intel Xeon).", "r²SCAN+rVV10 relaxations in our DFT code, where the defect's forms at the wall's places differed, from each other's (179 atoms): 3,198 s on 32 vCPUs (Intel Xeon).", "r²SCAN+rVV10 elastic bands of one step of the wall, in our DFT code, with starts or steps proposed by the learned potential PET-MAD, 3 runs (179 atoms): 1,080 to 3,897 s each on 32 vCPUs (AMD EPYC, Intel Xeon).", "r²SCAN+rVV10 single points in our DFT code, with a search for lower electronic states, 2 runs (179 to 180 atoms): 710 to 1,794 s each on 32 vCPUs (AMD EPYC).", "r²SCAN single points in our DFT code, with a search for lower electronic states, 2 runs (179 to 180 atoms): 1,434 to 2,278 s each on 32 vCPUs (AMD EPYC, Intel Xeon).", "PBEsol single points in our DFT code, with a search for lower electronic states, 2 runs (179 to 180 atoms): 201 to 8,159 s each on 32 vCPUs (AMD EPYC, Intel Xeon).", "LDA single points in our DFT code, with a search for lower electronic states, 2 runs (179 to 180 atoms): 317 to 2,455 s each on 32 vCPUs (AMD EPYC, Intel Xeon).", "HSE06 single points in our DFT code, with a search for lower electronic states, 2 runs (179 to 180 atoms): 248 to 1,128 s each on one H100."]}